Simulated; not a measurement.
{"formula": "Ba3CeAl2O8", "space_group": "P-3m1", "property": "relaxed structure and formation energy", "method": {"name": "r²SCAN", "program": "dft", "known_error": "On oxides and halides in our tests, it missed measured formation enthalpies by 0.07 eV per atom and volumes by 1% on average. Its competing phases and elements may have used any of our builds. Put on one zero, their energies agreed within 0.13 meV per atom in nine of ten, but about one magnetic run in fifty ended in another state."}, "notes": ["A learned potential took the relaxation's first steps, and DFT finished it. No distortion of lower symmetry was looked for, except any that an order of spins or orbitals brings, so the crystal may be unstable against one.", "The hull is built from a list of measured and predicted phases of these elements, in the same method. Most of those were relaxed by a learned potential and then loosely by DFT, which in a few left the potential's cell as it was.", "A label such as Ba1 counts that element's sites, in the structure's order.", "The formation energy is relative to bcc Ba, fcc Ce, fcc Al and O₂ molecules.", "Our list of phases has no other structure of this formula, so none was compared.", "The gap in r²SCAN is typically 20 to 30% too narrow, by our tests."], "values": {"formation_energy_eV_per_atom": -3.242, "energy_above_hull_meV_per_atom": 55, "cohesive_energy_eV_per_atom": 6.1, "band_gap_eV": 1.73, "gap_is_direct": false, "least_direct_gap_eV": 1.74, "density_g_per_cm3": 5.39, "volume_Å3_per_atom": 16.16, "magnetic_order": "none", "dimensions_of_bonding": 3, "is_polar": false, "nearest_neighbours_Å": {"Al–O": 1.71, "Ce–O": 2.24, "Ba–O": 2.37}, "neighbours": {"Ba1": "12 O (6 at 2.97 and 6 at 3.41 Å)", "Ba2": "10 O (1 at 2.37, 6 at 2.95 and 3 at 3.16 Å)", "Ce": "6 O at 2.24 Å [CeO₆ octahedron, angles 86 to 94°]", "Al": "4 O (1 at 1.71 and 3 at 1.79 Å) [AlO₄ tetrahedron, angles 104 to 114°]", "O1": "1 Al at 1.71 Å and 4 Ba (1 at 2.37 and 3 at 3.41 Å)", "O2": "1 Al at 1.79 Å, 1 Ce at 2.24 Å and 4 Ba (2 at 2.95, 1 at 2.97 and 1 at 3.16 Å)"}, "shortest_distances_of_other_pairs_Å": {"Ba–Al": 3.44, "Ba–Ce": 3.66}, "lowest_mixture_of_other_formulas": [{"formula": "Ba3Al4O9", "space_group": "P-1", "share_of_atoms": 0.457, "formation_energy_eV_per_atom": -3.273, "structure_is_by_analogy": true}, {"formula": "BaCeO3", "space_group": "Pnma", "share_of_atoms": 0.357, "formation_energy_eV_per_atom": -3.428, "structure_is_from": "the Materials Project"}, {"formula": "Ba4Al2O7", "space_group": "Cmce", "share_of_atoms": 0.186, "formation_energy_eV_per_atom": -3.105, "structure_is_from": "the Materials Project"}], "energy_above_that_mixture_meV_per_atom": 55}, "structure": {"cell": {"a": 5.897, "c": 7.512}, "sites": [["Ba", "1a", 0, 0, 0], ["Ba", "2d", "1/3", "2/3", 0.3224], ["Ce", "1b", 0, 0, 0.5], ["Al", "2d", "1/3", "2/3", 0.7802], ["O", "2d", "1/3", "2/3", 0.0073], ["O", "6i", 0.1735, 0.8265, 0.6824]], "relaxed_in": "r²SCAN", "before_relaxation": {"source": "a calculated one from the Alexandria database", "space_group": "P-3m1", "cell": {"a": 5.958, "c": 7.603}, "sites": [["Ba", "1a", 0, 0, 0], ["Ba", "2d", "1/3", "2/3", 0.3216], ["Ce", "1b", 0, 0, 0.5], ["Al", "2d", "1/3", "2/3", 0.7778], ["O", "2d", "1/3", "2/3", 0.004], ["O", "6i", 0.1734, 0.8266, 0.6802]]}}, "notes_on_the_results": {"notes": ["Through its 12 O, Ba1 shares faces with 6 Ba and 2 Ce, edges with 6 Ba and 6 Al, and corners with 6 Ba. Through its 10 O, Ba2 shares faces with 6 Ba, 3 Ce and 1 Al, edges with 3 Al, and corners with 9 Ba and 1 Al. Through its 6 O, Ce shares faces with 8 Ba, and corners with 6 Al. Through its 4 O, Al shares a face with 1 Ba, edges with 6 Ba, and corners with 1 Ba and 3 Ce.", "No moments survive from a start with parallel spins.", "The band gap is indirect, from Γ to L. The least direct gap lies at Γ."]}, "run_times": {"relaxation_and_ground_state": ["The learned potential PET-MAD, first guess at the structure, which DFT may not use (14 atoms): 13 s on 4 vCPUs (Intel Xeon).", "r²SCAN single point, 2 runs (14 atoms): 15 s (240 k-points) and 21 s (48 k-points, spin-polarised) on 4 vCPUs (Intel Xeon).", "r²SCAN relaxation (14 atoms, 48 k-points, 5 steps): 12 s on 4 vCPUs (Intel Xeon).", "r²SCAN single point with band energies, 2 runs (14 atoms, 48 k-points): 16 s (bands at 16 k-points) and 22 s (bands at 39 k-points) on 4 vCPUs (Intel Xeon).", "Together these used 6.6 vCPU-minutes."]}}